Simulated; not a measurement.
{"material": "amorphous Sc₂Ti₂O₇ on monolayer MoS₂", "family": "amorphous insulators on monolayer channels", "design": {"channel": "MoS2", "host": "Ti", "guest": "Sc", "share": 0.5, "nitrogen": 0}, "what": "one periodic stack of amorphous Sc₂Ti₂O₇ and monolayer MoS₂, with two interfaces", "formula": "Mo12Sc22Ti22H8O81S24", "method": "A stack is periodic, with one perfect trigonal prismatic sheet of 12 formula units between the two faces of a film of the insulator. The film was melted and quenched alone by the learned potential PET-MAD, with every mass set to 25 u, and four hydrogens on each face, which extra anions balance (two H₂O in an oxide). Restraints kept it within 21 Å, the anions apart, and each hydrogen on an anion near its face. That potential, with D3's dispersion, laid the sheet on the film and set the stack's height. Then r²SCAN+rVV10 relaxed its atoms for up to about eight steps at Γ, and r²SCAN at one other k-point lined up the sheet and the film's middle by the potentials at their atoms. The insulator's edges are medians over 6 cells of the glass alone, which PET-MAD quenched and r²SCAN relaxed. They are from PBE0 with 1/ε∞ of exact exchange, in one snapshot of PET-MAD's zero-point and 300 K vibrations. The sheet is cut from the 2H crystal, as r²SCAN+rVV10 relaxes that. Its edges are the free sheet's in HSE06, each moved as spin–orbit coupling moves r²SCAN's. The code is our DFT code, but for the crystal, the spin–orbit shifts and the glass's ε∞, which are VASP's.", "check_against_measurements": {"summary": "This method failed its check, against 20 barriers for holes by photoemission on MoS₂ and WS₂ of one or more layers. A change of insulator was 1.31 eV off (root mean square), where 0.5 was allowed and predicting no change gives 1.28. The values were 1.0 eV off, and the worst, one each of TiO₂ and ZnO, 2.5 eV. Three changes of channel on silica were 0.95 eV off, against 0.57. Six conduction edges by internal photoemission were from 0.4 eV too low to 1.4 eV too high. These figures are from before hydrogen was tethered to the anions in the melt. The channel's gap, which the barrier for electrons subtracts, is unchecked, as are the density, the permittivity and the bonds.", "properties": {}}, "caveats": ["The barriers rest on the dipoles of the film's faces, which the potential and the assumed amount of hydrogen set, and the standard errors leave that out. The potential feels no long-range field, and nothing keeps a film unpolarised. So a stack's barriers are for the film's middle, between faces whose own can differ by 2 eV. An insulator that is grown on a sheet may meet it quite differently, and its screening of the sheet's gap isn't included.", "A stack has a gap if r²SCAN gives it over 0.3 eV at its one k-point. The others are averaged in, and the mean is unsound if they are the majority.", "By our own rule, a cell is partly crystallised if its cations' strongest Bragg peak is over half a perfect crystal's. Glassy ones have 0.15 to 0.4 of it, and some lie between.", "The hybrid's gaps of these glasses can miss those of real films by about 2 eV either way. Silica's is 9.9 eV against a measured 8.9 (Afanas'ev and Stesmans, 2000).", "The quick quench leaves defects in some films, such as molecules of water, or silicon with under four anions."], "against_photoemission": "This very pair wasn't compared. In the check's TiO₂ on monolayer MoS₂, the barrier for holes is within 0.1 eV of one group's measured value. In the check's TiO₂ on multilayer MoS₂, the barrier for holes is 2.49 eV above one group's measured value. Those two groups' measurements conflict by about 2.5 eV, once the calculated change with thickness is allowed for. This design may miss by another amount.", "this_stack": {"electron_barrier_ev": 1.316, "hole_barrier_ev": 1.677, "r2scan_gap_at_one_k_point_ev": 2.05}, "mean_of_all_stacks": {"electron_barrier_ev": 1.314, "hole_barrier_ev": 1.682, "percent_with_a_gap": 100.0}, "partly_crystallised": false, "strongest_bragg_peak_of_the_cations": 0.206, "closest_pair_across_without_hydrogen": {"atoms": "S–Ti", "angstrom": 2.79}, "hydrogens_on_no_anion": 0, "oxygens_with_two_or_more_hydrogens": 1, "quench_ps": 13.8, "structure_from_learned_potential": {"lattice_angstrom": [[11.0, 0.0, 0.0], [-5.5, 9.526, 0.0], [0.0, 0.0, 23.787]], "sites_fractional": [["Mo", 0.2062, 0.6782, 0.0628], ["S", 0.8716, 0.3449, 0.9983], ["S", 0.8709, 0.344, 0.1291], ["Mo", 0.3708, 0.0104, 0.0625], ["S", 0.0369, 0.6767, 0.9984], ["S", 0.0393, 0.6779, 0.1274], ["Mo", 0.2042, 0.1773, 0.0621], ["S", 0.8705, 0.8446, 0.9988], ["S", 0.8751, 0.8487, 0.1289], ["Mo", 0.3698, 0.5097, 0.0638], ["S", 0.037, 0.1792, 0.9976], ["S", 0.0402, 0.1797, 0.1283], ["Mo", 0.5381, 0.8467, 0.0633], ["S", 0.205, 0.5112, 0.9979], ["S", 0.2051, 0.5126, 0.129], ["Mo", 0.537, 0.344, 0.0634], ["S", 0.2043, 0.0105, 0.997], ["S", 0.2059, 0.0127, 0.128], ["Mo", 0.7061, 0.6778, 0.065], ["S", 0.3717, 0.3454, 0.9975], ["S", 0.368, 0.3409, 0.1279], ["Mo", 0.8714, 0.0136, 0.0635], ["S", 0.5406, 0.6783, 0.0001], ["S", 0.5385, 0.6795, 0.128], ["Mo", 0.7047, 0.178, 0.0633], ["S", 0.3716, 0.8442, 0.997], ["S", 0.371, 0.8457, 0.1282], ["Mo", 0.8699, 0.5097, 0.0637], ["S", 0.5384, 0.1784, 0.9977], ["S", 0.5365, 0.1765, 0.1283], ["Mo", 0.0398, 0.8458, 0.0631], ["S", 0.7041, 0.5129, 0.9991], ["S", 0.7034, 0.5098, 0.1298], ["Mo", 0.0385, 0.3458, 0.0636], ["S", 0.7048, 0.0121, 0.9977], ["S", 0.7041, 0.0125, 0.1289], ["O", 0.8875, 0.0693, 0.2409], ["O", 0.7863, 0.0696, 0.7564], ["O", 0.469, 0.9095, 0.3635], ["O", 0.3409, 0.2664, 0.7365], ["O", 0.3305, 0.8925, 0.2631], ["O", 0.6538, 0.7864, 0.6267], ["O", 0.8604, 0.2897, 0.3363], ["O", 0.4347, 0.1309, 0.463], ["O", 0.918, 0.0454, 0.6571], ["O", 0.5413, 0.9401, 0.4915], ["O", 0.883, 0.3045, 0.6741], ["O", 0.7549, 0.9717, 0.3394], ["Ti", 0.7499, 0.3901, 0.6393], ["Ti", 0.071, 0.2391, 0.4277], ["O", 0.5145, 0.8115, 0.2367], ["O", 0.0508, 0.0367, 0.5481], ["O", 0.8268, 0.2108, 0.5516], ["O", 0.4696, 0.6512, 0.8874], ["O", 0.7748, 0.951, 0.5398], ["O", 0.0098, 0.603, 0.4872], ["Ti", 0.3406, 0.511, 0.3557], ["Sc", 0.0373, 0.4224, 0.5234], ["Ti", 0.6862, 0.6262, 0.7379], ["Ti", 0.5262, 0.0645, 0.6373], ["O", 0.5727, 0.1846, 0.5815], ["Ti", 0.5969, 0.8702, 0.572], ["Ti", 0.6204, 0.0682, 0.7875], ["Sc", 0.6277, 0.5578, 0.4309], ["Sc", 0.8875, 0.8778, 0.6085], ["O", 0.1543, 0.0644, 0.2755], ["Sc", 0.319, 0.7733, 0.524], ["O", 0.1382, 0.7203, 0.7053], ["O", 0.6687, 0.4547, 0.59], ["Sc", 0.8393, 0.4794, 0.8123], ["O", 0.7199, 0.5903, 0.3562], ["Ti", 0.1752, 0.2186, 0.5708], ["O", 0.2011, 0.1747, 0.4237], ["Sc", 0.0525, 0.4772, 0.3199], ["O", 0.552, 0.5272, 0.682], ["O", 0.5784, 0.9516, 0.8423], ["Sc", 0.8123, 0.3581, 0.4084], ["Sc", 0.9448, 0.9293, 0.2499], ["O", 0.3235, 0.2174, 0.5366], ["Ti", 0.5054, 0.274, 0.7477], ["O", 0.5389, 0.4898, 0.5105], ["O", 0.0154, 0.4585, 0.7762], ["O", 0.6647, 0.1509, 0.4224], ["O", 0.8599, 0.5365, 0.6815], ["Ti", 0.9146, 0.2663, 0.7496], ["O", 0.0397, 0.8049, 0.246], ["O", 0.1556, 0.3157, 0.5005], ["Sc", 0.5302, 0.2937, 0.5214], ["O", 0.6295, 0.7442, 0.7633], ["O", 0.7771, 0.445, 0.8887], ["O", 0.5996, 0.2491, 0.6863], ["O", 0.7597, 0.2667, 0.7927], ["O", 0.4387, 0.8879, 0.5978], ["O", 0.3427, 0.3587, 0.3251], ["Sc", 0.355, 0.4975, 0.5052], ["O", 0.0329, 0.6407, 0.8597], ["Sc", 0.8837, 0.8903, 0.4832], ["O", 0.9606, 0.5543, 0.3795], ["Sc", 0.4791, 0.7419, 0.8184], ["Sc", 0.7035, 0.9114, 0.7008], ["Ti", 0.4141, 0.8071, 0.2999], ["Ti", 0.2113, 0.8568, 0.6175], ["O", 0.3406, 0.5401, 0.7789], ["O", 0.9209, 0.8587, 0.3332], ["O", 0.6835, 0.0381, 0.6366], ["Ti", 0.2081, 0.5732, 0.7592], ["O", 0.907, 0.4605, 0.5849], ["Ti", 0.0891, 0.7315, 0.4285], ["O", 0.34, 0.9978, 0.6684], ["O", 0.1608, 0.4191, 0.3845], ["Sc", 0.9065, 0.6626, 0.3184], ["O", 0.9348, 0.3114, 0.4538], ["O", 0.3646, 0.454, 0.5954], ["O", 0.529, 0.6833, 0.3251], ["Ti", 0.9908, 0.7665, 0.7173], ["Sc", 0.1262, 0.1178, 0.7169], ["O", 0.0415, 0.1645, 0.3483], ["Sc", 0.8397, 0.5614, 0.5307], ["O", 0.2126, 0.5201, 0.6852], ["O", 0.4494, 0.4968, 0.2296], ["Sc", 0.3132, 0.911, 0.7468], ["O", 0.9425, 0.5354, 0.2648], ["Ti", 0.8929, 0.1496, 0.3069], ["O", 0.0453, 0.3357, 0.2646], ["O", 0.5205, 0.9389, 0.7273], ["O", 0.1197, 0.9358, 0.7478], ["Sc", 0.3319, 0.4214, 0.6795], ["O", 0.2716, 0.622, 0.3146], ["O", 0.4891, 0.7011, 0.5407], ["Ti", 0.5645, 0.68, 0.2474], ["Sc", 0.5742, 0.5816, 0.592], ["O", 0.0396, 0.8586, 0.4522], ["O", 0.0425, 0.8428, 0.6364], ["O", 0.9162, 0.0696, 0.4463], ["Sc", 0.054, 0.5389, 0.6516], ["O", 0.8696, 0.6675, 0.7749], ["O", 0.2298, 0.5773, 0.5003], ["O", 0.1741, 0.6805, 0.5948], ["O", 0.2097, 0.2127, 0.6461], ["O", 0.2928, 0.7485, 0.7962], ["O", 0.459, 0.1079, 0.7847], ["O", 0.1196, 0.7865, 0.3492], ["O", 0.3103, 0.0686, 0.3517], ["O", 0.0643, 0.2416, 0.7503], ["O", 0.4297, 0.5318, 0.4218], ["O", 0.7486, 0.7483, 0.2552], ["O", 0.8202, 0.7296, 0.5454], ["Sc", 0.2301, 0.0404, 0.4838], ["O", 0.6319, 0.4445, 0.7777], ["Ti", 0.4846, 0.005, 0.4302], ["O", 0.7131, 0.4303, 0.4665], ["Ti", 0.888, 0.1831, 0.6175], ["O", 0.0676, 0.3183, 0.5972], ["Ti", 0.7386, 0.8029, 0.3507], ["Sc", 0.7673, 0.0999, 0.4818], ["O", 0.2442, 0.9233, 0.5486], ["O", 0.7247, 0.7709, 0.4294], ["O", 0.2751, 0.8403, 0.4481], ["O", 0.8255, 0.7768, 0.692], ["Ti", 0.2238, 0.1735, 0.3426], ["Ti", 0.2103, 0.9292, 0.299], ["H", 0.0493, 0.7435, 0.2197], ["H", 0.0984, 0.3238, 0.2353], ["H", 0.4169, 0.421, 0.257], ["H", 0.8934, 0.4659, 0.2363], ["H", 0.0275, 0.6424, 0.9003], ["H", 0.6929, 0.3609, 0.8994], ["H", 0.4334, 0.5521, 0.891], ["H", 0.1309, 0.6893, 0.8486]]}, "structure_after_r2scan": {"lattice_angstrom": [[11.0, 0.0, 0.0], [-5.5, 9.526, 0.0], [0.0, 0.0, 23.787]], "sites_fractional": [["Mo", 0.2538, 0.6999, 0.0629], ["S", 0.9195, 0.3675, 0.9979], ["S", 0.9177, 0.3653, 0.1295], ["Mo", 0.4185, 0.0327, 0.0625], ["S", 0.0849, 0.6999, 0.9985], ["S", 0.0875, 0.6992, 0.1287], ["Mo", 0.2521, 0.1991, 0.0626], ["S", 0.9179, 0.8662, 0.9995], ["S", 0.9216, 0.8707, 0.1304], ["Mo", 0.4185, 0.5319, 0.0638], ["S", 0.0843, 0.2002, 0.9979], ["S", 0.0873, 0.2009, 0.1293], ["Mo", 0.5854, 0.8672, 0.0635], ["S", 0.2522, 0.5319, 0.998], ["S", 0.2528, 0.534, 0.1294], ["Mo", 0.5862, 0.3671, 0.0631], ["S", 0.2508, 0.0317, 0.9972], ["S", 0.2542, 0.0343, 0.129], ["Mo", 0.7535, 0.7001, 0.0663], ["S", 0.4195, 0.3671, 0.9971], ["S", 0.418, 0.3633, 0.128], ["Mo", 0.9182, 0.0347, 0.0641], ["S", 0.5892, 0.6997, 0.9998], ["S", 0.5839, 0.6993, 0.1296], ["Mo", 0.7521, 0.1997, 0.063], ["S", 0.4198, 0.866, 0.9968], ["S", 0.4185, 0.8677, 0.1284], ["Mo", 0.9181, 0.5326, 0.0641], ["S", 0.586, 0.2006, 0.9972], ["S", 0.5848, 0.1991, 0.1285], ["Mo", 0.0866, 0.8676, 0.0641], ["S", 0.7535, 0.5371, 0.9993], ["S", 0.7515, 0.5307, 0.1307], ["Mo", 0.0857, 0.3672, 0.064], ["S", 0.7522, 0.0329, 0.9975], ["S", 0.7503, 0.0339, 0.1291], ["O", 0.8902, 0.0667, 0.2395], ["O", 0.7673, 0.0636, 0.7552], ["O", 0.4613, 0.9004, 0.3649], ["O", 0.3207, 0.2593, 0.7333], ["O", 0.3267, 0.8871, 0.2641], ["O", 0.6401, 0.7818, 0.6251], ["O", 0.855, 0.2835, 0.3368], ["O", 0.4237, 0.1238, 0.4636], ["O", 0.9033, 0.0393, 0.6575], ["O", 0.5303, 0.9352, 0.4919], ["O", 0.8646, 0.2994, 0.676], ["O", 0.7486, 0.9666, 0.3367], ["Ti", 0.7379, 0.3871, 0.6402], ["Ti", 0.0572, 0.2328, 0.4264], ["O", 0.5145, 0.8116, 0.2366], ["O", 0.0345, 0.0312, 0.5475], ["O", 0.8299, 0.2068, 0.5513], ["O", 0.454, 0.6627, 0.8959], ["O", 0.7601, 0.9426, 0.5381], ["O", 0.9975, 0.5965, 0.488], ["Ti", 0.3337, 0.504, 0.3536], ["Sc", 0.024, 0.4176, 0.5244], ["Ti", 0.6648, 0.6208, 0.7371], ["Ti", 0.512, 0.0573, 0.6364], ["O", 0.5633, 0.178, 0.5801], ["Ti", 0.5821, 0.8634, 0.5699], ["Ti", 0.6013, 0.0645, 0.7853], ["Sc", 0.6174, 0.5509, 0.4303], ["Sc", 0.8694, 0.8719, 0.6074], ["O", 0.1489, 0.0566, 0.2777], ["Sc", 0.302, 0.7644, 0.5246], ["O", 0.1223, 0.7156, 0.7027], ["O", 0.6549, 0.4497, 0.5903], ["Sc", 0.8184, 0.4731, 0.8115], ["O", 0.7116, 0.5835, 0.356], ["Ti", 0.166, 0.2126, 0.5679], ["O", 0.1891, 0.1684, 0.4253], ["Sc", 0.0463, 0.4716, 0.3202], ["O", 0.5318, 0.522, 0.6806], ["O", 0.5593, 0.9494, 0.8404], ["Sc", 0.8008, 0.3517, 0.4077], ["Sc", 0.9416, 0.9235, 0.2506], ["O", 0.3107, 0.2048, 0.5365], ["Ti", 0.4857, 0.2685, 0.7457], ["O", 0.5252, 0.4819, 0.5095], ["O", 0.9955, 0.4542, 0.7753], ["O", 0.654, 0.1454, 0.4226], ["O", 0.8486, 0.5334, 0.6824], ["Ti", 0.8968, 0.2606, 0.7509], ["O", 0.036, 0.7995, 0.2465], ["O", 0.1393, 0.3081, 0.5022], ["Sc", 0.5197, 0.2873, 0.5209], ["O", 0.6042, 0.7367, 0.7626], ["O", 0.7567, 0.434, 0.8879], ["O", 0.5818, 0.244, 0.6849], ["O", 0.7406, 0.2611, 0.7923], ["O", 0.4266, 0.8815, 0.5967], ["O", 0.3362, 0.3484, 0.326], ["Sc", 0.3415, 0.4906, 0.5024], ["O", 0.0131, 0.6367, 0.8599], ["Sc", 0.8719, 0.884, 0.4825], ["O", 0.9514, 0.5473, 0.3794], ["Sc", 0.4609, 0.7376, 0.8228], ["Sc", 0.6824, 0.9056, 0.6998], ["Ti", 0.4105, 0.801, 0.3007], ["Ti", 0.1894, 0.8432, 0.6181], ["O", 0.3137, 0.531, 0.795], ["O", 0.9137, 0.8512, 0.3337], ["O", 0.6726, 0.0359, 0.6348], ["Ti", 0.193, 0.5659, 0.7645], ["O", 0.8912, 0.4531, 0.5858], ["Ti", 0.0774, 0.7238, 0.4285], ["O", 0.322, 0.9889, 0.6655], ["O", 0.1537, 0.4132, 0.3838], ["Sc", 0.8974, 0.6549, 0.3179], ["O", 0.9246, 0.3067, 0.4531], ["O", 0.3473, 0.4402, 0.5918], ["O", 0.5232, 0.6794, 0.3245], ["Ti", 0.969, 0.753, 0.7155], ["Sc", 0.1045, 0.1079, 0.7158], ["O", 0.0329, 0.1573, 0.3485], ["Sc", 0.8274, 0.5561, 0.5314], ["O", 0.2139, 0.524, 0.6908], ["O", 0.4235, 0.4982, 0.2314], ["Sc", 0.2918, 0.9054, 0.7447], ["O", 0.9354, 0.5289, 0.2649], ["Ti", 0.8867, 0.1442, 0.3054], ["O", 0.0409, 0.3324, 0.2646], ["O", 0.505, 0.9398, 0.7235], ["O", 0.1006, 0.9262, 0.7453], ["Sc", 0.3107, 0.4084, 0.6743], ["O", 0.2651, 0.617, 0.3142], ["O", 0.4738, 0.6916, 0.5401], ["Ti", 0.5604, 0.6786, 0.2465], ["Sc", 0.5595, 0.5755, 0.5902], ["O", 0.027, 0.8509, 0.4513], ["O", 0.0211, 0.8318, 0.6351], ["O", 0.9029, 0.0627, 0.4451], ["Sc", 0.0468, 0.5246, 0.6521], ["O", 0.8487, 0.6613, 0.7743], ["O", 0.2169, 0.5708, 0.4986], ["O", 0.1604, 0.6684, 0.5949], ["O", 0.186, 0.2013, 0.6443], ["O", 0.279, 0.7479, 0.7952], ["O", 0.4384, 0.1024, 0.7824], ["O", 0.1111, 0.7789, 0.3495], ["O", 0.303, 0.0598, 0.355], ["O", 0.0475, 0.2373, 0.7486], ["O", 0.4212, 0.5271, 0.4201], ["O", 0.7445, 0.7423, 0.2551], ["O", 0.8037, 0.7224, 0.5445], ["Sc", 0.2186, 0.0293, 0.4827], ["O", 0.6131, 0.4381, 0.7761], ["Ti", 0.4742, 0.9989, 0.4306], ["O", 0.7022, 0.4235, 0.4668], ["Ti", 0.8815, 0.183, 0.6197], ["O", 0.0593, 0.3345, 0.6039], ["Ti", 0.7316, 0.7976, 0.3501], ["Sc", 0.7576, 0.0953, 0.4817], ["O", 0.2239, 0.9098, 0.5488], ["O", 0.715, 0.764, 0.4286], ["O", 0.2633, 0.836, 0.4488], ["O", 0.8046, 0.7683, 0.6915], ["Ti", 0.2164, 0.1652, 0.3449], ["Ti", 0.2063, 0.9233, 0.3004], ["H", 0.0485, 0.7363, 0.2222], ["H", 0.0998, 0.3216, 0.2376], ["H", 0.4047, 0.4153, 0.2526], ["H", 0.8936, 0.4661, 0.2337], ["H", 0.0075, 0.6354, 0.9005], ["H", 0.6744, 0.3479, 0.8987], ["H", 0.4029, 0.5619, 0.899], ["H", 0.1109, 0.6922, 0.8491]]}, "definitions": "The barrier for holes is the channel's valence edge less the insulator's, and that for electrons is the insulator's conduction edge less the channel's. By our own rule, the glass's valence edge passes over one filled level for every 20 anions, which in oxides usually puts it 0.2 to 0.7 eV under the highest, and with nitrogen can put it further. Its conduction edge passes over up to as many empty levels that are spread over fewer than ten atoms.", "run_times": ["r²SCAN and HSE06 on the channel in our DFT code, 2 runs (3 to 12 atoms): 8 to 30 s each on 16 vCPUs (AMD EPYC, Intel Xeon).", "melt, quench and vibrations of the glass with PET-MAD, 6 runs (110 atoms): 2,311 to 3,301 s each on 4 vCPUs (AMD EPYC).", "r²SCAN relaxation of the glass in our DFT code, 6 runs (110 atoms): 186 to 826 s each on 16 vCPUs (AMD EPYC, Intel Xeon).", "levels of the glass in our DFT code, once with HSE06 and twice with dielectric-dependent PBE0, 6 runs (110 atoms): 238 to 871 s each on 16 vCPUs (AMD EPYC, Intel Xeon).", "melt and quench of the film with PET-MAD, 16 runs (133 atoms): 945 to 2,440 s each on 4 vCPUs (AMD EPYC, Intel Xeon).", "relaxation of the sheet on the film with PET-MAD and D3, 16 runs (169 atoms): 344 to 1,598 s each on 4 vCPUs (AMD EPYC, Intel Xeon).", "r²SCAN+rVV10 relaxation of the stack in our DFT code, 16 runs (169 atoms): 71 to 302 s each on 16 vCPUs (AMD EPYC, Intel Xeon)."]}